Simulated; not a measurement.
{"formula": "Na4CrO4", "space_group": "P-1", "property": "band gap and magnetic moments under pressure", "method": {"name": "r²SCAN+U (U = 1 eV on Cr), from cells of slightly less and more volume with the shape and atoms relaxed, at 0 K", "program": "dft", "known_error": "In our tests of r²SCAN on nine mostly stiff crystals without moments, the gap's dE/d ln V was on average 1.0 eV from the measured one and its dE/dP 7 meV per GPa, though a soft crystal's error per GPa can be many times that, and those tests say nothing of a magnet's slopes."}, "notes": ["The remaining notes are on the crystal's structure and ground state.", "In our tests on oxides, the gap in r²SCAN with a U missed measured ones by 0.5 eV on average, and was about as often too wide as too narrow.", "r²SCAN+U can choose the wrong magnetic order, or give one to a crystal that really has none."], "caution": "The crystal's structure or ground state is in some doubt; see the notes after the results.", "values": {"gap_slope_with_pressure_meV_per_GPa": 32.7, "gap_slope_with_log_volume_eV": -1.93, "least_direct_gap_slope_with_log_volume_eV": -1.95, "log_moment_slope_with_log_volume": 0.07, "hydrostatic_bulk_modulus_GPa": 59.0}, "structure": {"cell": {"a": 5.67, "b": 5.671, "c": 8.577, "alpha": 81.13, "beta": 71.39, "gamma": 68.27}, "sites": [["Na", "2i", 0.0203, 0.266, 0.4335], ["Na", "2i", 0.1044, 0.7333, 0.1814], ["Na", "2i", 0.2588, 0.2459, 0.0134], ["Na", "2i", 0.4483, 0.2411, 0.6025], ["Cr", "2i", 0.344, 0.7202, 0.7565], ["O", "2i", 0.1379, 0.5292, 0.8034], ["O", "2i", 0.2047, 0.9727, 0.6229], ["O", "2i", 0.3372, 0.4725, 0.3614], ["O", "2i", 0.3497, 0.8475, 0.9293]], "relaxed_in": "r²SCAN+U (U = 1 eV on Cr)", "starting_structure": "a calculated one from the Materials Project"}, "ground_state": {"method": "r²SCAN+U", "program": "dft", "energy_above_hull_meV_per_atom": 0, "band_gap_eV": 1.8, "magnetic_order": "ferromagnetic", "kind_of_order_is_decided_in_this_method": false}, "notes_on_the_results": {"notes": ["With 2% less and more volume (steps of 0.02 in ln V), and the shape and atoms relaxed, in the same magnetic order, the pressure changes by +1.23 and −1.13 GPa, which is a bulk modulus of 59.0 GPa. Each 1% of volume changes a by 0.29%, b by 0.32% and c by 0.36%, and the angles too.", "The r²SCAN+U gap changes by +38 meV when squeezed and by −40 meV when stretched, so dE/d ln V is −1.93 eV and dE/dP is 32.7 meV per GPa.", "The least direct gap changes by +38 meV when squeezed and by −40 meV when stretched, so its dE/d ln V is −1.95 eV and its dE/dP is 33.1 meV per GPa.", "The integral of the spin density's size, which is 0.25 μB per atom, changes by −0.15% when squeezed and by +0.15% when stretched, so d ln m/d ln V is 0.07. The net moment doesn't change.", "The remaining notes are on the crystal's structure and ground state.", "The magnetic order is undecided, since the lowest states are too close to rank with confidence.", "The gap depends on the order: in r²SCAN+U and on the same k-points, another state, with opposed spins and no net moment, has a gap that is 0.12 eV wider."]}, "run_times": {"this_property": ["r²SCAN+U relaxation in a fixed cell, 9 runs (18 atoms, 168 k-points, spin-polarised): from 41 s (2 steps) to 88 s (5 steps) on 16 vCPUs (AMD EPYC), summing to 8.7 min.", "r²SCAN+U single point with band energies, 3 runs (18 atoms, 168 k-points, bands at 96 k-points, spin-polarised): 30 to 37 s each on 16 vCPUs (AMD EPYC), summing to 1.7 min.", "Together these used 2.8 vCPU-hours."]}}